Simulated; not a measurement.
{"series": "The residual resistivity of CoSi2 (fluorite) with F on sites of Co", "what_changes": "their number", "about": "These values are gathered from the members' own records, and the series may have further members that aren't given here. A pair of members is compared in the methods that have both. The methods disagree on it if two put it in opposite orders, each by more than any stated margin, and it's otherwise too close to tell if one is within that margin. Signs are counted likewise. A percentage is null where the mean size is within the margin. Agreement between methods doesn't show that they're right.", "quantities": [{"quantity": "the residual resistivity, in µΩ·cm", "methods_and_checks": ["The Kubo–Greenwood formula on plane-wave DFT in VASP, with our own extrapolation from an added scattering rate η to none, in three random supercells of about 200 sites, with their atoms at rest after relaxations by a learned potential and then PBEsol. The cells' scatter leaves a value unsure by several per cent or more, in all the methods alike, so close members' order is unsure. We didn't calculate whether a crystal would hold so much disorder. We compared about 680 of our results with about 3 defects for each 100 sites, in PBEsol, with the dilute limit by another method and program, which they needn't match exactly. In hosts with ample carriers, about 530 defects with no spin gave a median of 0.99 times that limit, with four fifths between 0.78 and 1.22 times, and all between 0.3 and 2.5. Another 70 weak scatterers, whose limit is under 5 µΩ·cm, gave 0.8 to 2.3 times, and 34 that were run with spin 0.2 to 1.9. In semimetals and other hosts with few carriers, 46 gave 0.1 to 3.3 times. That leaves out the cases that we call unresolved and ten whose guests lay in another place, and no larger amount was compared. The functionals share these errors, so their spread is no bound on them. This method narrowly passed its lab check on crystals. r²SCAN (or PBEsol, for three with moments) was off by a factor of 1.32 on average, where our limit for passing is 1.35, against the measured residual resistivities of 21 crystals with 2 to 26% of vacancies or solutes. It gave 0.6 to 1.3 times the measured value, but 3.5 times for one nitride whose perfect crystal is unstable. It put in the right order all ten pairs that differ only in amount, and whose measured values differ by over 20%. None had interstitials or exchanged atoms, and none was of NiAl, TiN, Ru, Mo, Rh or Ir."], "members": [{"member": "2.9 for each 100 of all its sites, which is 9% of its Co sites", "note": "In the relaxation up to 6 of a cell's atoms on sites moved by over 0.6 Å, so many of its defects may have changed their form, and the name says only how they began. A relaxation stopped early, with forces of up to 0.38 eV/Å and pressures of up to 0.2 GPa.", "r²SCAN": 74.0, "PBEsol": 71.3, "LDA": 70.5}, {"member": "5.8 for each 100 of all its sites, which is 17% of its Co sites", "note": "In the relaxation up to 12 of a cell's atoms on sites moved by over 0.6 Å, so many of its defects may have changed their form, and the name says only how they began. A relaxation stopped early, with forces of up to 0.37 eV/Å and pressures of up to 0.2 GPa.", "r²SCAN": 192.0, "PBEsol": 177.0, "LDA": 175.0}, {"member": "12.1 for each 100 of all its sites, which is 36% of its Co sites", "note": "Above about 300 µΩ·cm, localisation and the functionals' too small gaps matter, so the true value may be far higher. In the relaxation up to 19% of a cell's atoms on sites moved by over 0.6 Å, so the lattice has partly rebuilt itself, and the name says only how it began. A cell changed its shape by 3%, which a film's surroundings might not allow.", "r²SCAN": 398.0, "PBEsol": 351.0, "LDA": 345.0}], "agreement": {"margin": 2.0, "all methods": {"on_each_member's_sign": {"agree": 3, "disagree": 0}, "on_each_pair's_order": {"agree": 3, "disagree": 0}}, "PBEsol against r²SCAN": {"on_each_member's_sign": {"agree": 3, "disagree": 0}, "on_each_pair's_order": {"agree": 3, "disagree": 0}, "mean_difference": -21.6, "mean_absolute_difference_as_percent_of_the_mean_size": 9.7, "mean_absolute_difference_in_changes_between_members_as_percent_of_their_mean_size": 13.7}, "LDA against r²SCAN": {"on_each_member's_sign": {"agree": 3, "disagree": 0}, "on_each_pair's_order": {"agree": 3, "disagree": 0}, "mean_difference": -24.5, "mean_absolute_difference_as_percent_of_the_mean_size": 11.1, "mean_absolute_difference_in_changes_between_members_as_percent_of_their_mean_size": 15.3}}}]}